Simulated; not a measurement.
{"what": "The least recoil energy that knocks Si off a surface, as in sputtering and in the ion step of plasma atomic layer etching", "surface": "a rearranged form of amorphous SiO₂ with free OH, then modified (added HCl: 6 in the cell, or 4.1 per nm²)", "kick": "It's given to the Si atom, and not to the ligands that hang on it, along the outward normal.", "series": "Other records change the material, its ending, the modifier, its coverage, the kicked atoms or the angle.", "method": "Born–Oppenheimer molecular dynamics in plane-wave PAW DFT, with r²SCAN in VASP, a cutoff of 400 eV and no dipole correction. It has Γ alone, Gaussian smearing of 0.08 eV, whose free energy it follows, and the PAW files Cl, H, O and Si.", "search": "The kicked atoms are given one common velocity, and the rest start still, at 0 K. Velocity Verlet moves them on VASP's forces, with no thermostat and a time step that keeps each move under about 0.1 Å. As bonds stretch, the electrons are solved again from spin-polarised starts, and a lower state is taken. A trial near the threshold then goes back to about where that state became the lower. The energy that it still gains is added to the outward motion of the kicked atoms and their ligands. A trial ends once the leading atom has turned back, or has come clear, with whatever it carries, by 2.5 Å more than the covalent radii's sum and at least 4 Å, or by 0.8 Å less once it's over the whole slab and pulled by under 0.2 eV/Å. One that does neither in 1.6 ps or 700 steps, or that nears the slab's next image, counts as not leaving. One that is clear counts as leaving if it has energy to spare. That is its kinetic energy along the normal, less the binding that remains and the numerical drift of the total energy, of which a hot molecule, or one with atoms that weren't kicked, is charged only its rise's share. The binding comes from the slab and the fragment calculated apart, each neutral and as it stands. Kicks are tried until one that takes it off and one that doesn't lie within 6%. That assumes that a stronger kick never does less, which can fail where the atom runs into others or can take them with it. Where that seemed likely, a weaker kick was tried too.", "limits": "This is one site and one direction, and counts only the first flight. What leaves is taken to be neutral, and the electrons stay in their lowest state that was found. Their total spin is free to change, which a real flight may be too quick for, and would then cost more. There are no vibrations, which would spread the threshold, and no spin–orbit coupling, which would lower it for a heavy open-shell atom. It isn't the ion energy at which sputtering begins, since an ion passes on only part of its energy, and that has to be turned outwards.", "check_against_measurements": "Three thresholds in r²SCAN were checked against electron-beam damage. A threshold's largest part is the energy to free an atom, which was checked by 24 elements' cohesive energies, without zero-point or spin–orbit terms. In r²SCAN those are a mean of 0.36 eV (6%) off, and the differences between elements 0.51 eV (25%), of which 94% have the right sign. The three thresholds meet the marks that were set beforehand, and those differences miss theirs, of 20%. Neither check has a surface of this sort, so it's unchecked.", "slab": "Cl₆H₁₄O₅₈Si₂₉, over 145 Å². The slab was cut from a glass that the learned potential PET-MAD-S 1.6 quenched from the melt, and that r²SCAN+rVV10 relaxed to zero stress. Its lower part is held, and the cut bonds there are capped with H or OH. That potential chose which silanols to condense, and annealed the top, and r²SCAN+rVV10 then chose among several forms. This is one patch of 1.5 nm² of one glass, whose sites differ from each other and from other patches'. It has strained small rings, and hollows about 5 Å deep. Its two silanols are a vicinal pair, with no hydrogen bond. One top Si is strongly flattened, and may be unusually reactive. All that, and any count in its name, describes the surface as it was first made. A further search with nothing added, on learned potentials and then in DFT, found a rearranged form, which is the start here. Its energy against the first, in eV a cell, is -2.41 in r²SCAN+rVV10, -2.19 in RPBE and -2.13 in rev-vdW-DF2. Back bonds broken: 4 Si–O. New ones: 4 Si–O. Pairs of tetrahedra that share an edge, which may be unusually reactive: 1, against 0 at first. A real surface needn't have this form. The modified layer is the lowest, in r²SCAN+rVV10 in our DFT code, of those that learned potentials proposed after 7,316 trial structures. A plasma leaves a layer that is less ordered, and often thicker. Its lattice is r²SCAN+rVV10's, from our DFT code. Its free atoms were relaxed in r²SCAN in VASP, to a largest force of 0.04 eV/Å.", "threshold_in_r²SCAN": {"eV": 18.4, "between_eV": [17.91, 18.9], "found": "as the middle of those two kicks, to within 2.7%", "the_Si_leaves_just_above_it_as": "SiCl₂"}, "the_kicked_atoms": {"about": "In r²SCAN, before the kick. Bonds are judged by distance, up to 1.25 times the covalent radii's sum, but none is counted between a compound's cations, and only one for an H on a non-metal. Bader's charges scatter by about 0.1 e between like atoms.", "kicked_mass_Da": 28.1, "depth_of_the_Si_under_the_highest_atom_Å": 1.29, "bonds_to_the_rest_Å": {"Si–O": [1.6, 1.61], "Si–Cl": [2.01, 2.03]}, "in_the_way": "Going straight, a kicked Si would pass 1.55 Å from Cl 93. They're 2.01 Å apart at rest, and their covalent radii sum to 2.13. That atom is carried off too.", "Bader_charges_e": {"the_kicked_Si": 3.09, "mean_of_the_atoms_that_hold_it": {"Cl": -0.73, "O": -1.62}}, "the_slab's_gap_on_these_k_points_eV": 6.39}, "frozen_removal_energy": {"about": "The energy to take the kicked atoms far away with every atom frozen, theirs and the slab's, as single points on the r²SCAN structure. The slab and the free atoms are each neutral, and each the lowest that a few starting spins led to. The other methods start from r²SCAN's electronic states, and only rVV10 has long-range dispersion. Nothing relaxes, so it's more than a desorption energy.", "eV": {"r²SCAN": 18.58, "r²SCAN+rVV10": 18.7, "PBEsol": 18.75, "RPBE": 17.18, "HSE06": 18.67}, "the_methods": "agree that it costs energy", "spread_eV": 1.56, "spread_%_of_r²SCAN's": 8.4, "moments_in_r²SCAN_μB": {"free Si": 2, "the slab that is left": 4.0}}, "trials_in_r²SCAN": [{"kick_eV": 15.22, "outcome": "the Si turned back", "after_fs": 150, "steps_calculated": 111, "highest_rise_of_its_centre_with_any_ligands_still_near_it_Å": 1.54, "gained_by_changes_of_spin_state_eV": 0.01, "drift_of_the_total_energy_%_of_the_kick": 1.5}, {"kick_eV": 17.91, "outcome": "the Si turned back", "others_that_flew_clear_and_were_taken_out": ["Cl, with 0.59 eV along the normal", "Cl, with 0.08 eV along the normal"], "after_fs": 209, "steps_calculated": 146, "highest_rise_of_its_centre_with_any_ligands_still_near_it_Å": 2.06, "gained_by_changes_of_spin_state_eV": 0.07, "drift_of_the_total_energy_%_of_the_kick": -0.8}, {"kick_eV": 18.9, "outcome": "SiCl₂ leaves", "after_fs": 209, "steps_calculated": 146, "highest_rise_of_its_centre_with_any_ligands_still_near_it_Å": 3.75, "kinetic_energy_along_the_normal_eV": 0.98, "binding_that_remains_eV": 0.23, "spare_eV": 0.72, "gained_by_changes_of_spin_state_eV": 0.08, "drift_of_the_total_energy_%_of_the_kick": 0.6}, {"kick_eV": 22.36, "outcome": "SiCl leaves", "others_that_flew_clear_and_were_taken_out": ["Cl, with 1.09 eV along the normal"], "after_fs": 109, "steps_calculated": 83, "highest_rise_of_its_centre_with_any_ligands_still_near_it_Å": 3.37, "kinetic_energy_along_the_normal_eV": 2.12, "binding_that_remains_eV": 0.09, "spare_eV": 1.95, "gained_by_changes_of_spin_state_eV": 0.1, "drift_of_the_total_energy_%_of_the_kick": 0.8}, {"kick_eV": 23.92, "outcome": "SiCl leaves, and is so stretched that it may come apart", "others_that_flew_clear_and_were_taken_out": ["Cl, with 0.92 eV along the normal"], "after_fs": 142, "steps_calculated": 107, "highest_rise_of_its_centre_with_any_ligands_still_near_it_Å": 7.36, "kinetic_energy_along_the_normal_eV": 2.77, "binding_that_remains_eV": 0.03, "spare_eV": 2.63, "gained_by_changes_of_spin_state_eV": 0.1, "drift_of_the_total_energy_%_of_the_kick": 0.6}, {"kick_eV": 26.32, "outcome": "Si leaves", "after_fs": 80, "steps_calculated": 70, "highest_rise_of_its_centre_with_any_ligands_still_near_it_Å": 6.04, "kinetic_energy_along_the_normal_eV": 4.49, "binding_that_remains_eV": 0.53, "spare_eV": 3.86, "gained_by_changes_of_spin_state_eV": 0.11, "drift_of_the_total_energy_%_of_the_kick": 0.4}], "the_slowest_flight_that_left": {"about": "In r²SCAN, after the kick of 18.9 eV. The rise, the kinetic energy and the pull are along the normal, for the centre of mass of the kicked atoms with any ligands that hung on them, less any that have broken away. Their moment is that within the PAW spheres, which hold only part of it.", "columns": ["fs", "rise_Å", "kinetic_energy_eV", "the_cell's_potential_energy_eV", "pull_back_eV_per_Å", "moment_μB"], "rows": [[18.3, 0.5, 2.71, 9.68, 2.36, 0.51], [42.3, 1.01, 2.03, 14.19, 0.71, 0.15], [69.3, 1.52, 1.74, 16.16, 0.48, 0.03], [96.3, 2.0, 1.52, 14.54, 0.41, 0.09], [126.3, 2.5, 1.34, 13.27, 0.25, 0.08], [157.8, 3.0, 1.26, 13.43, 0.22, 0.19], [190.8, 3.5, 1.05, 15.25, 0.39, 0.53]], "hardest_pull_eV_per_Å": 7.35, "at_a_rise_of_Å": 0.21, "as_SiCl₂_comes_clear": {"angle_from_the_normal_deg": 9, "kinetic_energy_of_its_sideways_motion_eV": 0.03, "kinetic_energy_of_its_rotation_and_vibration_eV": 2.06, "kinetic_energy_of_the_slab_eV": 1.13, "largest_move_of_an_atom_of_the_slab_Å": 0.79}}, "least_energy_of_a_particle_that_could_give_the_kick": {"about": "By the kinematics of one elastic head-on collision, from the r²SCAN threshold. They hold only for one direct hit from behind the atom, as by an electron that has crossed a thin foil, and aren't thresholds for a plasma's ions.", "an_ion_eV": {"He": 42.1, "Ne": 18.9, "Ar": 19.0, "Kr": 24.5, "Xe": 31.7}, "an_electron_keV": 197.0}, "tests_of_the_method": {"The frozen removal energy in r²SCAN on a shifted 2×2 mesh": {"eV": 18.58, "difference_eV": 0.0, "difference_%": 0.0}, "The frozen removal energy in r²SCAN with harder or semicore PAW files at 600 eV": {"eV": 18.58, "difference_eV": 0.0, "difference_%": 0.0}}, "structure": {"about": "In Å, with atoms counted from 0.", "cell": [[12.048, 0.0, 0.0], [-0.184, 12.041, 0.0], [0.0, 0.0, 25.8]], "symbols": ["O", "Si", "Si", "Si", "O", "Si", "O", "O", "O", "O", "O", "O", "O", "O", "O", "O", "Si", "Si", "Si", "Si", "Si", "O", "O", "O", "O", "O", "H", "H", "O", "O", "H", "H", "H", "H", "Si", "Si", "O", "O", "O", "O", "O", "Si", "O", "O", "Si", "O", "O", "O", "Si", "O", "Si", "O", "Si", "Si", "Si", "Si", "O", "O", "O", "Si", "O", "O", "Si", "O", "O", "O", "O", "Si", "O", "O", "O", "Si", "O", "Si", "O", "Si", "Si", "O", "Si", "Si", "O", "Si", "O", "O", "O", "O", "O", "Cl", "H", "H", "H", "H", "Cl", "Cl", "Cl", "O", "O", "O", "O", "O", "O", "H", "H", "Cl", "Cl", "H", "H"], "positions": [[8.161, 3.645, 3.092], [6.606, 3.958, 3.436], [6.571, 8.685, 3.449], [0.771, 0.764, 3.654], [7.192, 10.182, 3.744], [9.444, 3.98, 4.027], [5.076, 8.57, 4.086], [7.549, 7.546, 4.092], [5.941, 2.668, 4.148], [2.237, 0.405, 4.21], [6.488, 5.182, 4.481], [9.145, 0.083, 4.704], [11.695, 0.874, 4.784], [9.067, 5.368, 4.81], [3.884, 10.753, 4.875], [9.703, 2.679, 4.951], [7.654, 6.183, 4.968], [7.948, 10.878, 5.0], [10.2, 1.178, 5.301], [4.285, 9.267, 5.312], [3.326, 0.06, 5.346], [8.806, 9.659, 5.647], [2.968, 8.441, 5.835], [6.863, 11.426, 6.101], [5.329, 9.28, 6.562], [2.308, 11.819, 6.685], [5.891, 4.253, 2.189], [6.495, 8.504, 2.0], [0.771, 2.226, 2.933], [0.269, 11.59, 2.618], [10.634, 4.226, 3.212], [2.94, 4.14, 3.884], [1.397, 2.37, 2.221], [11.44, 11.547, 2.236], [2.904, 4.267, 5.339], [5.303, 2.532, 5.631], [4.44, 1.175, 5.64], [2.772, 5.836, 5.676], [4.304, 3.751, 5.968], [1.699, 3.402, 6.018], [7.364, 6.442, 6.533], [2.845, 7.072, 6.689], [6.486, 2.593, 6.715], [10.257, 1.101, 6.925], [9.159, 9.539, 7.258], [4.197, 7.072, 7.608], [10.64, 10.057, 7.637], [11.613, 3.244, 7.558], [1.186, 3.196, 7.55], [9.044, 8.01, 7.742], [7.013, 11.55, 7.715], [8.889, 3.207, 7.764], [5.078, 8.404, 7.934], [7.754, 7.063, 7.968], [10.291, 2.388, 7.932], [7.447, 2.487, 7.998], [1.565, 6.979, 7.68], [7.788, 0.921, 8.214], [8.068, 10.398, 8.114], [2.068, 0.229, 8.166], [0.551, 11.501, 8.595], [6.494, 7.938, 8.518], [11.359, 10.569, 8.995], [5.572, 11.453, 8.422], [4.235, 9.333, 8.98], [8.098, 5.955, 9.072], [3.081, 11.821, 9.17], [1.411, 5.938, 8.928], [-0.2, 9.32, 9.892], [10.402, 1.977, 9.481], [10.339, 11.426, 9.908], [4.394, 10.907, 9.371], [11.977, 6.023, 9.549], [8.141, 1.532, 12.583], [9.82, 5.746, 11.045], [10.458, 0.831, 10.611], [8.261, 5.967, 10.697], [2.001, 8.792, 11.289], [6.504, 3.439, 10.85], [0.391, 8.869, 11.33], [11.77, 1.214, 11.487], [11.393, 6.032, 11.072], [-0.295, 7.461, 11.73], [2.435, 6.35, 10.132], [8.924, 12.891, 11.501], [7.748, 7.327, 11.378], [0.116, 4.924, 11.991], [2.623, 5.926, 13.663], [-0.105, 3.985, 11.935], [2.327, 7.961, 10.881], [12.11, 0.56, 12.111], [6.78, 7.455, 11.46], [4.924, 11.014, 11.319], [7.456, 0.144, 13.871], [-0.104, 10.212, 12.784], [1.777, 1.825, 8.182], [1.744, 4.438, 8.424], [6.696, 3.057, 9.299], [4.933, 7.427, 11.465], [6.885, 2.21, 11.828], [7.422, 4.691, 11.244], [4.59, 8.334, 11.473], [4.469, 6.974, 12.191], [4.544, 3.86, 11.127], [9.178, 2.936, 13.624], [1.649, 5.479, 12.922], [3.389, 6.198, 10.08]], "held_atoms": [0, 1, 2, 3, 4, 5, 6, 7, 8, 9, 10, 11, 12, 13, 14, 15, 16, 17, 18, 19, 20, 21, 22, 23, 24, 25, 26, 27, 28, 29, 30, 31, 32, 33], "kicked_atoms": [73], "direction_of_the_kick": [0, 0, 1], "moves_of_over_0.2_Å_by_the_end_of_the_trial_at_18.9_eV": {"O 47": [-0.02, 0.15, -0.2], "O 69": [0.33, 0.06, -0.1], "Si 73": [-1.07, -0.73, 2.98], "Si 75": [0.15, 0.15, 0.01], "Si 78": [0.19, -0.26, -0.03], "O 80": [0.21, 0.09, -0.02], "O 84": [0.47, 0.51, 0.35], "O 85": [-0.12, -0.21, 0.03], "O 86": [-0.04, 0.13, 0.21], "H 88": [0.31, 0.16, -0.05], "H 90": [0.36, 0.02, -0.23], "H 91": [-0.12, -0.17, -0.07], "Cl 93": [0.1, 1.12, 3.83], "Cl 94": [0.16, 0.14, 0.01], "O 99": [0.51, -0.42, -0.44], "O 100": [0.11, -0.21, -0.04], "Cl 103": [0.3, -0.42, 0.56], "Cl 104": [-0.04, 0.26, 4.29]}}, "run_times": ["r²SCAN relaxation in VASP (107 atoms): 1,013 s on 32 vCPUs (Intel Xeon).", "single point in VASP (r²SCAN), 10 runs (104 to 107 atoms): 51 to 1,577 s each on 32 vCPUs (AMD EPYC, Intel Xeon).", "single points of a free atom or molecule in VASP, in several spin states (r²SCAN), 5 runs (1 to 3 atoms): 33 to 205 s each on 16 vCPUs (AMD EPYC, Intel Xeon).", "a leg of a r²SCAN trajectory in VASP, 24 runs (107 atoms): 1,068 to 5,222 s each on 32 vCPUs (AMD EPYC, Intel Xeon).", "single points in VASP (r²SCAN, r²SCAN+rVV10, PBEsol, RPBE), 2 runs (106 to 107 atoms): 145 to 543 s each on 32 vCPUs (AMD EPYC, Intel Xeon).", "single points of a free atom or molecule in VASP, in several spin states (r²SCAN, r²SCAN+rVV10, PBEsol, RPBE) (1 atoms): 51 s on 16 vCPUs (AMD EPYC).", "r²SCAN single point in VASP, with Bader's charges by critic2 (107 atoms): 90 s on 32 vCPUs (AMD EPYC).", "single points in VASP (r²SCAN, HSE06), 2 runs (106 to 107 atoms): 410 to 848 s each on 32 vCPUs (Intel Xeon).", "single points of a free atom or molecule in VASP, in several spin states (r²SCAN, HSE06) (1 atoms): 46 s on 16 vCPUs (AMD EPYC)."]}